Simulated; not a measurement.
{"formula": "Ba2InGa3", "space_group": "Cm", "property": "plasma frequency and Fermi velocity", "method": {"name": "r²SCAN", "program": "The DFT code and BoltzTraP2 26.3.1", "known_error": "In our tests on 28 metals, its plasma frequencies missed the measured ones by 13% in the median and were mostly too high, most of all in the magnets Fe and FeSn, at 1.7 and 2.6 times the measured."}, "notes": ["BoltzTraP2 interpolated the bands from 2654 irreducible k-points. The sums over the Fermi surface are at 300 K, without spin–orbit coupling. The plasma frequency is Drude's, unscreened. All electrons are taken to have one mean free path λ, which isn't calculated. Correlations that make electrons heavier are left out."], "structure": {"cell": {"a": 11.463, "b": 5.007, "c": 7.977, "beta": 133.69}, "sites": [["Ba", "2a", 0, 0, 0], ["Ba", "2a", 0.4989, 0, 0.6106], ["In", "2a", 0.1768, 0, 0.5743], ["Ga", "2a", 0.3334, 0, 0.0574], ["Ga", "2a", 0.6748, 0, 0.382], ["Ga", "2a", 0.8197, 0, 0.2188]], "relaxed_in": "r²SCAN", "starting_structure": "a calculated one from the Alexandria database"}, "values": {"plasma_frequency_eV": 2.19, "rms_fermi_velocity_1e5_m_per_s": 5.42, "resistivity_times_mean_free_path_1e-16_ohm_m2": 58.4, "lowest_plasma_frequency_eV": 1.78, "highest_plasma_frequency_eV": 2.55, "resistivity_times_mean_free_path_along_best_axis_1e-16_ohm_m2": 43.6, "resistivity_times_mean_free_path_along_worst_axis_1e-16_ohm_m2": 82.9}, "ground_state": {"method": "r²SCAN", "program": "dft", "energy_above_hull_meV_per_atom": 43, "magnetic_order": "none"}, "notes_on_the_results": {"notes": ["The plasma frequency is 2.55 eV along b, 2.19 at 19° from the normal to the ab plane and 1.78 at 19° from a, with a root mean square of 2.19. On their own k-mesh, these sums have 0.17 states per eV and atom at the Fermi level.", "The resistivity times λ is 43.6 × 10⁻¹⁶ Ω m² along b, 61.0 at 16° from the normal to the ab plane and 82.9 at 16° from a, with a harmonic mean of 58.4."]}, "run_times": {"this_property": ["r²SCAN single point with band energies, 7 runs (6 atoms, 288 k-points): from 12 s (bands at 140 k-points) to 34 s (bands at 2,654 k-points) on 16 vCPUs (AMD EPYC), summing to 2.4 min.", "BoltzTraP2, band interpolation and Boltzmann transport, 4 runs (6 atoms, 4 bands): from 3 s (140 irreducible k-points) to 32 s (2,654 irreducible k-points) on 4 vCPUs (AMD EPYC), summing to 43 s.", "Together these used 40 vCPU-minutes."]}}